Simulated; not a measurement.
{"formula": "CeMg2Ag4", "space_group": "I4/mmm", "property": "plasma frequency and Fermi velocity", "method": {"name": "r²SCAN", "program": "The DFT code and BoltzTraP2 26.3.1", "known_error": "In our tests on 28 metals, its plasma frequencies missed the measured ones by 13% in the median and were mostly too high, most of all in the magnets Fe and FeSn, at 1.7 and 2.6 times the measured."}, "notes": ["BoltzTraP2 interpolated the bands from 4122 irreducible k-points. The sums over the Fermi surface are at 300 K, without spin–orbit coupling. The plasma frequency is Drude's, unscreened. All electrons are taken to have one mean free path λ, which isn't calculated. Correlations that make electrons heavier are left out.", "These are the figures of the magnetic order that is given, and can change much with that order.", "Where Ce's 4f states lie at the Fermi level, their correlation can make the real velocity and plasma frequency far lower.", "The remaining notes are on the crystal's structure and ground state.", "r²SCAN leaves the 4f electron of trivalent Ce at the Fermi level, which can make an insulator a metal. A partly filled 4f shell has several states in r²SCAN, and a calculation can end in one that is up to 0.1 eV per atom above the lowest.", "r²SCAN can give a metal moments that are too large, or that the real one lacks, and can choose the wrong order."], "structure": {"cell": {"a": 7.139, "c": 5.645}, "sites": [["Ce", "2a", 0, 0, 0], ["Mg", "4d", 0, 0.5, 0.25], ["Ag", "8h", 0.3051, 0.3051, 0]], "relaxed_in": "r²SCAN", "starting_structure": "a calculated one, made by putting other elements into a structure from the Materials Project or the Crystallography Open Database and relaxing it with the learned potential PET-OMat"}, "values": {"plasma_frequency_eV": 4.36, "rms_fermi_velocity_1e5_m_per_s": 5.11, "resistivity_times_mean_free_path_1e-16_ohm_m2": 14.5, "lowest_plasma_frequency_eV": 4.3, "highest_plasma_frequency_eV": 4.49, "resistivity_times_mean_free_path_along_best_axis_1e-16_ohm_m2": 13.5, "resistivity_times_mean_free_path_along_worst_axis_1e-16_ohm_m2": 15.0}, "ground_state": {"method": "r²SCAN", "program": "dft", "energy_above_hull_meV_per_atom": 0, "magnetic_order": "antiferromagnetic"}, "notes_on_the_results": {"notes": ["The plasma frequency is 4.30 eV in the ab plane and 4.49 along c, with a root mean square of 4.36. On their own k-mesh, these sums have 0.57 states per eV and atom at the Fermi level.", "The resistivity times λ is 15.0 × 10⁻¹⁶ Ω m² in the ab plane and 13.5 along c, with a harmonic mean of 14.5."]}, "run_times": {"this_property": ["r²SCAN single point with band energies, with its SCF unconverged, 80 runs (14 atoms, 360 k-points, spin-polarised): from 2.8 min (bands at 320 k-points) to 16 min (bands at 78 k-points) on 16 vCPUs, summing to 9.7 h.", "r²SCAN single point with band energies, 40 runs (14 atoms, 360 k-points, spin-polarised): from 6.1 min (bands at 320 k-points) to 16 min (bands at 412 k-points) on 32 vCPUs, summing to 5.6 h.", "BoltzTraP2, band interpolation and Boltzmann transport, 4 runs (14 atoms, 16 bands): from 5 s (78 irreducible k-points) to 15 s (1,524 irreducible k-points) on 4 vCPUs, summing to 34 s.", "BoltzTraP2, band interpolation and Boltzmann transport (14 atoms, 16 bands, 4,122 irreducible k-points): 41 s on 32 vCPUs (AMD EPYC).", "Together these used 335 vCPU-hours."]}}